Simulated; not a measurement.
{"formula": "UMoO5", "space_group": "Pcca", "property": "a calculation that gave no result", "of": {"calculation": "the dielectric response"}, "method": {"name": "the dielectric response, for the crystal as relaxed in r²SCAN+U (U = 1 eV on uranium and 2.7 eV on Mo)", "program": "dft"}, "notes": ["Perturbation theory here doesn't take r²SCAN+U with spin. So this calculation moves atoms for the vibrations and the Born charges, and takes the electronic permittivity from HSE06, or failing that from PBEsol. It also repeats the whole in PBEsol, for comparison.", "The remaining notes are on the crystal's structure and ground state.", "The ground state's moments on uranium are the spins alone, without the orbital moments that spin–orbit coupling brings. The real moments on uranium, and their order, may be quite different, or they may vanish.", "The gap in r²SCAN+U may be too narrow, but a U on Mo or W can also open a gap in a crystal that is really a metal.", "r²SCAN+U can choose the wrong magnetic order, or give one to a crystal that really has none."], "caution": "The crystal's structure or ground state is in some doubt; see the notes after the results.", "structure": {"cell": {"a": 7.376, "b": 4.138, "c": 12.831}, "sites": [["U", "4d", 0.25, 0, 0.0216], ["Mo", "4c", 0, 0.1086, 0.25], ["O", "4c", 0, 0.518, 0.25], ["O", "4d", 0.25, 0, 0.2089], ["O", "4e", 0.25, 0.5, 0.0246], ["O", "8f", 0.0418, 0.011, 0.4005]], "relaxed_in": "r²SCAN+U (U = 1 eV on uranium and 2.7 eV on Mo)", "starting_structure": "a measured one from the Crystallography Open Database"}, "ground_state": {"method": "r²SCAN+U", "program": "dft", "energy_above_hull_meV_per_atom": 0, "magnetic_order": "antiferromagnetic"}, "notes_on_the_results": {"notes": ["It was stopped before it finished.", "The remaining notes are on the crystal's structure and ground state.", "In rougher runs, whose k-points may differ, another magnetic order lies only 0.2 meV per U or Mo atom below the one that is given, and has a gap in r²SCAN+U that is about 0.5 eV narrower.", "The ground state's band edges weren't searched for again with spin–orbit coupling, so its gap with that may be too wide."]}, "run_times": {"this_calculation": ["r²SCAN+U finite-difference Γ-point phonons with their ground state, unfinished (56 atoms, 24 k-points, spin-polarised): 5.0 h on 16 vCPUs (Intel Xeon)."]}}